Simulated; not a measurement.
{"material": "amorphous SiO₂/largely crystalline HfO₂ with an oxide layer of 75% Al and 25% Eu", "family": "dipole layers between amorphous silica and largely crystalline hafnia", "design": {"dopant": "Eu", "codopant": "Al", "share": 75}, "added_cations_1e14_per_cm2": {"Al": 5.44, "Eu": 1.81}, "method": "Learned potentials made this structure. NEP89 quenched the two films, and PET-MAD relaxed them, and then, with every mass set to 25 u, melted the middle of the stack at 5000 K, held it at 3200 K for 4.5 ps, cooled it to 1400 K in 9 ps and then to 100 K, and relaxed it. r²SCAN in VASP at 420 eV (PAW, Γ point, dipole correction) then relaxed it for up to 12 steps, towards 0.12 eV/Å. Atoms tagged 0 stayed where the potentials put them, and those tagged 2 moved as one body. A threshold shift is the vacuum step of a blank, which is the same stack with a layer of HfO₂, less this stack's. The learned potential is poor for open 4f shells, so it melted Y in place of Eu, and only the DFT relaxation tells the two apart. There Eu is trivalent, with its 4f electrons held in the core, so their levels are left out of the gap. Our DFT code has no PAW file of Eu, Gd or Yb with 4f in the core, so VASP calculated these cells. The undoped ones are our DFT code's.", "check_against_measurements": "This method missed its check: for six elements, differences between mean shifts were 0.32 V off, where 0.25 was allowed and predicting no change gives 0.44. That supports a large change's direction, and not its size. The other quantities are unchecked. Measured with Al alone, in other stacks: +40 mV for each 10¹⁴/cm² (Suarez-Segovia et al., IEEE Electron Device Letters), and +0.12 V for 0.56 nm of its oxide (Zheng et al., IEEE Transactions on Electron Devices, 2022). No measured shift was compared for Eu.", "limits": "There is no silicon channel, gate metal or fixed charge, and the layer was put at the interface by hand. The potentials have no explicit long-range electrostatics. PET-MAD's energies favour large dipoles more than r²SCAN's do, so it probably exaggerates differences between layers. The slab's free faces can set its gap. The melt's height is fixed by an assumed volume for each oxide, which the added thickness mostly repeats.", "note": "This is one small glass. Its step scatters from glass to glass by 0.6 to 1.2 V, depending on the layer, so only the mean of many is a prediction. A state's shares are of its weight inside VASP's PAW spheres, and another division would give other shares.", "zero_of_the_shifts": "The blank only adds HfO₂ to HfO₂, which should shift nothing, yet its vacuum step lies 0.26 ± 0.05 V from that of the stack with no layer, for an unknown cause. So the zero of these shifts is unsure by about that much, and those from the blank were mostly more negative than the measured ones.", "threshold_shift_of_all_cells_V": {"mean": 0.061, "standard_error": 0.088, "cells": 125, "mean_from_the_stack_with_no_layer": 0.329}, "r2SCAN": {"vacuum_step_hafnia_less_silica_eV": -1.492, "slab_gap_eV": 4.535, "highest_filled_state_shares": {"Si": 0.0, "O": 0.95, "Hf": 0.05, "Al": 0.0, "Eu": 0.0}, "lowest_empty_state_shares": {"Si": 0.0, "O": 0.14, "Hf": 0.86, "Al": 0.0, "Eu": 0.0}, "threshold_shift_V": 0.1, "largest_force_left_eV_per_angstrom": 0.434, "dopants": {"Al": {"effective_coordination_number": 4.25, "oxygen_bond_angstrom": 1.806, "share_of_its_oxygens_on_Si": 0.48, "share_of_its_oxygens_on_Hf": 0.52}, "Eu": {"effective_coordination_number": 5.1, "oxygen_bond_angstrom": 2.323, "share_of_its_oxygens_on_Si": 0.67, "share_of_its_oxygens_on_Hf": 0.22}}, "Si_O_Si_bridges": 40, "oxygens_on_one_Si": 16, "O_O_bonds": 0}, "structure_from_the_learned_potentials": {"cell_angstrom": [10.5, 10.5, 29.0], "elements": "Si O O O O O O O O O Si Si O Si O O O O O Si O O Si Si Si O O Si O O O O O Si Si Si Si O O O Si O Si O O Si O Si O O O O O O O Si Si O O Si O Si Si O O Si O O O O O Si Hf Hf O Hf Hf O O O Hf O Hf O O O O O O O O O O O Hf Hf O O O O O O O O O O O Hf O O O Hf O Hf Hf O Hf O O Hf O Hf Hf O O Hf O O Hf O O Hf Hf O Hf O O O Hf O Hf O O Hf O O Al Al O Al Eu O Eu O Al O O O Al Al O O O O", "tags": "01001000000011111010000110011010001111010101011010101011001001100001111011121212221222222221112211222112122112121211121212221112211121211112122111111111111111111111", "positions_angstrom": [[1.001, 0.464, 6.482], [0.646, 9.097, 10.265], [0.733, 9.462, 5.855], [10.414, 1.648, 6.14], [2.744, 7.711, 11.042], [9.079, 9.995, 8.819], [3.467, 5.588, 7.694], [7.79, 6.24, 5.494], [2.524, 7.428, 5.868], [0.857, 7.606, 7.806], [3.625, 1.691, 6.945], [9.263, 5.832, 6.076], [0.037, 1.086, 10.457], [4.015, 8.693, 11.444], [4.977, 4.016, 11.394], [9.155, 6.161, 14.429], [7.874, 7.025, 11.536], [1.061, 4.887, 8.043], [0.421, 7.276, 12.392], [0.24, 6.236, 8.436], [2.949, 3.075, 7.432], [9.174, 3.035, 8.173], [0.988, 7.881, 6.204], [9.612, 2.055, 11.36], [3.729, 3.061, 10.924], [4.939, 6.402, 5.545], [7.831, 2.153, 6.115], [1.759, 1.147, 15.623], [0.399, 6.47, 10.04], [4.55, 7.909, 7.626], [6.991, 4.966, 12.373], [6.599, 3.22, 8.173], [0.977, 0.293, 8.087], [2.572, 4.368, 8.306], [8.009, 2.073, 13.733], [0.076, 10.348, 9.39], [1.088, 7.692, 10.967], [7.403, 9.356, 10.726], [10.41, 6.859, 5.484], [3.475, 9.604, 12.673], [3.802, 6.824, 6.66], [8.303, 2.464, 10.467], [9.294, 2.764, 6.55], [7.862, 4.838, 9.837], [5.089, 1.95, 6.278], [7.029, 8.361, 11.931], [2.913, 3.95, 9.824], [7.906, 3.385, 9.15], [2.755, 2.795, 12.168], [3.947, 0.714, 8.179], [5.021, 9.182, 14.826], [9.305, 6.053, 7.7], [9.045, 1.331, 12.714], [6.349, 5.993, 7.655], [4.534, 1.742, 10.397], [5.905, 3.822, 12.722], [7.565, 9.588, 9.149], [6.233, 4.165, 5.719], [5.406, 8.053, 12.049], [6.339, 5.727, 6.049], [6.504, 0.295, 8.924], [4.919, 0.478, 9.434], [3.464, 9.379, 14.289], [2.498, 0.951, 6.034], [7.126, 8.416, 8.13], [6.422, 2.822, 6.586], [9.533, 4.225, 5.824], [10.489, 3.338, 12.0], [5.703, 6.858, 9.866], [5.078, 4.032, 14.066], [4.444, 9.621, 10.186], [5.906, 7.376, 8.361], [1.903, 2.858, 19.375], [8.835, 3.176, 19.172], [0.245, 1.773, 19.285], [8.738, 7.102, 23.088], [5.218, 8.708, 19.312], [1.734, 8.356, 21.503], [5.213, 4.446, 17.963], [1.737, 0.382, 21.698], [3.486, 9.768, 21.987], [5.236, 8.356, 21.505], [6.068, 7.67, 16.573], [10.49, 5.952, 23.511], [3.486, 3.145, 23.458], [8.737, 5.63, 21.702], [10.487, 8.392, 23.46], [5.235, 3.106, 21.502], [6.982, 3.144, 23.457], [6.986, 8.394, 23.463], [3.488, 0.705, 23.512], [1.295, 9.29, 17.686], [1.809, 6.425, 18.699], [9.044, 1.95, 17.468], [3.487, 4.517, 21.987], [10.487, 9.767, 21.99], [7.199, 3.256, 16.265], [4.46, 7.278, 17.865], [10.487, 3.144, 23.456], [6.986, 0.705, 23.516], [1.737, 3.107, 21.502], [6.919, 9.575, 19.973], [0.081, 4.342, 19.767], [3.487, 5.954, 23.514], [3.336, 9.204, 19.837], [8.736, 8.356, 21.505], [5.238, 0.381, 21.698], [0.004, 0.338, 17.835], [7.132, 9.302, 16.161], [5.236, 5.631, 21.698], [8.678, 10.028, 17.945], [6.986, 9.767, 21.992], [0.432, 5.543, 16.38], [1.738, 7.102, 23.085], [5.45, 3.128, 19.441], [7.125, 4.202, 19.914], [7.311, 1.046, 17.07], [8.736, 0.38, 21.702], [5.089, 1.901, 16.665], [5.237, 1.852, 23.085], [6.7, 5.885, 15.93], [8.736, 1.852, 23.087], [5.236, 7.102, 23.088], [6.985, 5.955, 23.512], [2.31, 1.282, 17.181], [5.324, 3.818, 16.005], [2.893, 0.31, 14.848], [10.487, 0.705, 23.512], [1.738, 1.854, 23.085], [9.966, 7.147, 18.864], [10.419, 9.571, 19.87], [1.48, 8.311, 19.319], [6.985, 4.518, 21.987], [0.295, 0.538, 15.812], [10.488, 4.518, 21.986], [6.912, 1.87, 18.882], [3.757, 1.843, 19.209], [9.042, 4.678, 17.808], [8.608, 8.538, 19.316], [1.739, 5.632, 21.695], [8.493, 4.827, 15.833], [3.483, 8.395, 23.457], [8.736, 3.106, 21.503], [3.439, 5.472, 18.056], [6.944, 7.66, 18.346], [1.378, 4.921, 14.014], [1.714, 4.344, 15.813], [6.764, 5.815, 10.762], [8.717, 3.473, 14.232], [1.459, 3.387, 13.139], [9.244, 5.447, 12.442], [2.554, 8.156, 14.747], [0.788, 6.983, 14.576], [7.489, 9.013, 13.304], [6.698, 9.825, 14.566], [3.419, 4.927, 16.097], [1.832, 3.943, 17.711], [6.666, 2.397, 12.863], [3.994, 0.934, 17.677], [0.145, 5.566, 18.28], [3.477, 4.368, 19.846], [7.448, 0.968, 14.844], [1.653, 2.667, 14.926], [5.097, 10.074, 17.883]]}, "structure_after_r2SCAN": {"cell_angstrom": [10.5, 10.5, 29.0], "elements": "Si O O O O O O O O O Si Si O Si O O O O O Si O O Si Si Si O O Si O O O O O Si Si Si Si O O O Si O Si O O Si O Si O O O O O O O Si Si O O Si O Si Si O O Si O O O O O Si Hf Hf O Hf Hf O O O Hf O Hf O O O O O O O O O O O Hf Hf O O O O O O O O O O O Hf O O O Hf O Hf Hf O Hf O O Hf O Hf Hf O O Hf O O Hf O O Hf Hf O Hf O O O Hf O Hf O O Hf O O Al Al O Al Eu O Eu O Al O O O Al Al O O O O", "tags": "01001000000011111010000110011010001111010101011010101011001001100001111011121212221222222221112211222112122112121211121212221112211121211112122111111111111111111111", "positions_angstrom": [[1.001, 0.464, 6.482], [0.672, 9.127, 10.222], [0.733, 9.462, 5.855], [10.414, 1.648, 6.14], [2.734, 7.731, 11.036], [9.079, 9.995, 8.819], [3.467, 5.588, 7.694], [7.79, 6.24, 5.494], [2.524, 7.428, 5.868], [0.857, 7.606, 7.806], [3.625, 1.691, 6.945], [9.263, 5.832, 6.076], [-0.011, 1.083, 10.456], [3.994, 8.723, 11.459], [5.034, 3.993, 11.301], [8.943, 6.158, 14.243], [7.794, 7.035, 11.497], [1.061, 4.887, 8.043], [0.369, 7.418, 12.351], [0.24, 6.236, 8.436], [2.949, 3.075, 7.432], [9.174, 3.035, 8.173], [0.988, 7.881, 6.204], [9.525, 2.009, 11.366], [3.731, 3.077, 10.899], [4.939, 6.402, 5.545], [7.831, 2.153, 6.115], [1.54, 1.3, 15.518], [0.383, 6.484, 10.053], [4.55, 7.909, 7.626], [6.989, 4.942, 12.379], [6.599, 3.22, 8.173], [0.977, 0.293, 8.087], [2.572, 4.368, 8.306], [7.962, 1.964, 13.807], [0.066, 10.368, 9.376], [1.092, 7.745, 10.939], [7.38, 9.358, 10.708], [10.41, 6.859, 5.484], [3.441, 9.656, 12.668], [3.802, 6.824, 6.66], [8.232, 2.424, 10.455], [9.294, 2.764, 6.55], [7.882, 4.836, 9.865], [5.089, 1.95, 6.278], [6.98, 8.381, 11.911], [2.914, 3.981, 9.819], [7.906, 3.385, 9.15], [2.721, 2.882, 12.127], [3.947, 0.714, 8.179], [4.928, 9.354, 14.894], [9.305, 6.053, 7.7], [8.959, 1.268, 12.711], [6.349, 5.993, 7.655], [4.505, 1.736, 10.394], [5.883, 3.813, 12.691], [7.565, 9.588, 9.149], [6.233, 4.165, 5.719], [5.362, 8.048, 12.063], [6.339, 5.727, 6.049], [6.504, 0.295, 8.924], [4.919, 0.481, 9.434], [3.379, 9.495, 14.295], [2.498, 0.951, 6.034], [7.126, 8.416, 8.13], [6.422, 2.822, 6.586], [9.533, 4.225, 5.824], [10.412, 3.299, 11.948], [5.675, 6.84, 9.857], [4.873, 4.086, 13.898], [4.456, 9.626, 10.197], [5.906, 7.376, 8.361], [1.552, 3.129, 19.17], [8.376, 3.58, 19.026], [-0.033, 2.029, 19.061], [8.324, 7.484, 22.812], [4.817, 9.022, 19.05], [1.32, 8.738, 21.227], [4.886, 4.966, 17.762], [1.323, 0.764, 21.422], [3.073, 10.15, 21.711], [4.823, 8.738, 21.229], [5.806, 7.538, 16.474], [10.076, 6.334, 23.235], [3.073, 3.527, 23.182], [8.323, 6.012, 21.426], [10.073, 8.774, 23.184], [4.821, 3.488, 21.226], [6.569, 3.526, 23.182], [6.572, 8.776, 23.187], [3.074, 1.087, 23.236], [0.75, 9.53, 17.375], [1.352, 6.742, 18.379], [8.658, 2.34, 17.399], [3.073, 4.899, 21.711], [10.073, 10.149, 21.714], [6.844, 3.361, 16.044], [4.029, 7.616, 17.683], [10.074, 3.526, 23.18], [6.572, 1.087, 23.24], [1.323, 3.489, 21.226], [6.519, 9.914, 19.721], [-0.314, 4.675, 19.514], [3.074, 6.336, 23.238], [2.922, 9.59, 19.518], [8.322, 8.738, 21.229], [4.825, 0.763, 21.422], [-0.467, 0.66, 17.633], [7.209, 8.604, 15.852], [4.822, 6.013, 21.423], [8.172, 10.372, 17.636], [6.572, 10.149, 21.716], [0.044, 5.548, 16.227], [1.324, 7.484, 22.809], [5.027, 3.535, 19.164], [6.677, 4.634, 19.675], [6.845, 1.552, 17.025], [8.322, 0.762, 21.427], [4.748, 2.415, 16.883], [4.824, 2.234, 22.81], [6.406, 5.822, 15.693], [8.323, 2.234, 22.811], [4.822, 7.484, 22.812], [6.571, 6.337, 23.236], [2.046, 1.439, 17.075], [5.04, 4.199, 15.843], [2.645, 0.386, 14.773], [10.074, 1.087, 23.236], [1.324, 2.236, 22.809], [9.542, 7.493, 18.65], [9.982, 9.922, 19.579], [1.039, 8.639, 19.024], [6.572, 4.9, 21.711], [-0.017, 0.929, 15.654], [10.074, 4.9, 21.71], [6.591, 2.278, 18.875], [3.383, 2.15, 19.174], [8.552, 5.056, 17.645], [8.152, 8.886, 19.042], [1.326, 6.014, 21.419], [8.338, 4.857, 15.614], [3.069, 8.777, 23.181], [8.322, 3.488, 21.227], [3.028, 5.809, 17.826], [6.501, 7.838, 18.31], [1.111, 5.033, 13.844], [1.457, 4.469, 15.648], [6.705, 5.778, 10.77], [8.741, 3.288, 14.37], [1.38, 3.459, 13.044], [9.332, 5.52, 12.215], [2.475, 8.251, 14.729], [0.583, 7.19, 14.563], [7.444, 9.136, 13.217], [6.695, 9.69, 14.626], [3.106, 5.266, 15.861], [1.646, 4.13, 17.472], [6.627, 2.404, 12.972], [3.676, 1.23, 17.675], [-0.333, 5.899, 18.098], [3.096, 4.738, 19.599], [7.326, 0.878, 14.936], [1.575, 2.812, 14.788], [4.917, 10.484, 17.676]]}, "run_times": ["melt and quench of 2 cells with the learned potential PET-MAD, 64 runs (164 atoms): 3,118 to 6,490 s each on 4 vCPUs (AMD EPYC).", "r²SCAN relaxation in VASP, 128 runs (164 atoms): 824 to 10,440 s each on 16 vCPUs (AMD EPYC, Intel Xeon).", "HSE06 single point in VASP, 4 runs (164 atoms): 1,146 to 2,116 s each on 16 vCPUs (AMD EPYC)."]}